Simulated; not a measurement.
{"property": "capture of carriers at a defect's level", "host": "diamond", "formula": "C", "space_group": "Fd-3m", "defect": "B on a site of C next to an interstitial C", "symbol": "B_C–C_i", "level": "(0/-1)", "method": "Every value is calculated by DFT, and not measured, in our plane-wave PAW DFT code. Each is under its method's name: the screened hybrid HSE06; DD-r²SCAN, which is r²SCAN with a share of 1/ε∞ = 0.173 of unscreened exact exchange; the middle-range hybrid HISS; or plain r²SCAN, whose gap is too narrow. The cell has 216 sites, on r²SCAN's lattice, with a shifted 2×2×2 k-mesh and smooth cutoffs centred on 390 eV (HSE06, DD-r²SCAN, HISS and r²SCAN). Each charge's start came from a search of many sites, shapes and spins in r²SCAN and HSE06, on an earlier build. HSE06 relaxed those starts. To find two states that a downhill path joins, one charge's structure is then given the other charge and relaxed. Each method relaxed both states at those spins, and followed each along the line through the minima, with closed shells kept unpolarised. Lower electronic states were searched for at both minima's structures, and not at the other points. The points take a looser SCF tolerance than the default, which moved a test's energy by under 0.2 meV. Where the carrier leaves its orbital on the defect, the difference of the two curves is extended as a straight line. Levels have Kumagai and Oba's correction (Phys. Rev. B 89, 195205), and count from that method's own band edges. Cross-sections follow Alkauskas, Yan and Van de Walle (Phys. Rev. B 90, 075202), on each method's anharmonic curves. All take HSE06's electron–phonon coupling with the bands within 26 meV of the edge, uncorrected for the cell's charge, and a point charge's Sommerfeld factor at HSE06's harmonic mean mass. That analysis is by our own code. There is no spin–orbit coupling, dispersion term, vibrational entropy or narrowing of the gap by vibrations.", "lab_check": {"result": "This kind missed most of the marks that were set before it was compared with measurements. Only its levels passed. The figures are HSE06's, mostly for Si, Ge and GaN, and no gate oxide or silicon nitride was checked.", "levels": "Passed in HSE06 and DD-r²SCAN, and missed in the other two. 55 of 57 were found, and missed by 0.13 eV on average (10% of the gap), and by up to 0.67. DD-r²SCAN's missed by 0.13, HISS's by 0.18 and r²SCAN's by 0.28. Differences within a host missed by 0.14 eV, which is 90% of their mean size, though those over 0.2 eV had the right sign in 93% of pairs. The only three in oxides (Ga₂O₃ and ZnO) were all about 0.4 eV too shallow (34 to 71% of their depth). HSE06's gaps of GaN and AlN are 8% too narrow, and the other hybrids' 5 to 16% too wide. Oxides' gaps may be further off.", "relaxation_energies": "Missed. 20 were too large by 0.17 eV on average (53% of the measured mean), as an offset and not a factor, and the other hybrids' were larger still. In GaN about 0.07 eV of that comes from how the measured ones are defined. Changes within a host were good to 28%, and those over 0.1 eV had the right sign in 96% of pairs. Ten phonon energies were 37% too low, largely as they leave out the ions beyond the cell.", "light": "Missed. All 16 energies were too low, by 0.45 eV on average (17%; DD-r²SCAN's missed by 12% and HISS's by 11%) and by up to 1.3 in ZnO, though changes over 0.2 eV within a host all had the right sign. Ten widths in GaN were within 11% on average, but their order was unreliable.", "cross_sections": "Missed badly. 30 of 44 got a value. The 16 that release under three times their relaxation energy were off by a median factor of 10, and by up to 10⁵. The other 14 were off by a median factor of about 6,000, and by up to 10¹⁰ or more, nearly all too low, as were all 7 at attractive centres.", "barriers": "Missed. The cross-sections' own had a value for only 11, which missed by 0.02 eV on average, or as much as their size. Of the 16 classical barriers on the curves, 8 were under 0.1 eV, and the rest were 0.12 to 2.3 eV. So a high barrier or a small cross-section here doesn't show that the real capture is slow."}, "known_error": "A random sample, of 69 levels of 25 defects, was repeated in HSE06 in a cell about twice as large, at one k-point. In gaps over 2 eV the levels moved by 0.3% of the gap on average, the relaxation energies by 1.5% of their mean and the barriers by 5% of theirs. In narrower gaps those were 1.3%, 7% and 27%, the last mostly in a few cases. Cross-sections typically moved under twofold, but at worst by over 10⁵ (in Ge). By the later, fuller set of those repeats, about one in nine distances between the minima, and one in seven Huang–Rhys factors, moved by 10% or more. Searching 26 crossings in all coordinates changed their barriers by about 20% of their mean, and lowered 5 by over 0.1 eV. In a small cell, VASP's HSE06 repeated 172 sums of the two relaxation energies to 0.3% of their mean in the wider gaps, and to 0.5% in the narrower. In one more it ended in another electronic state, and was 55% higher. A barrier that rests on an extended curve is rough. Searching 61 defects again, with three times the random moves, found a lower state at 7 of their 183 stable charges (4%).", "definitions": "Q is the mass-weighted distance along the straight line from the higher charge's minimum (x = 0) to the lower's (x = 1). A charge's relaxation energy is its energy at the other's structure above its own minimum. Its phonon energy is from the cell's curvature along Q about that minimum, and its Huang–Rhys factor counts the phonons in its relaxation. A barrier on the curves is the least classical energy at which the two states meet, with the carrier at its band's edge. Tunnelling or a crossing off the line can make a real activation energy far lower, and a repulsive centre's field adds to it. Marcus's is (released − λ)²/4λ, for the mean relaxation energy λ, where the two are within twofold. A capture is inverted if it releases more than the final charge's relaxation energy. Light's energies are vertical ones, between the level and that band's edge. They're given where they lie in the gap and both charges keep the carrier on the defect, and don't show that it glows. A width is at half height, for a Gaussian. It takes one vibration along the line for all those in the cell, and so is narrower than they would give wherever soft and stiff ones both take part. A cross-section is for direct capture by many phonons alone, into one final structure, and is the coefficient over √(3kT/m), with the density-of-states mass. It leaves out capture through excited or hydrogen-like states, other vibrations, Auger capture and light, so a real one can be far larger. The carrier is taken to be in its band, though many oxides trap holes by themselves. A host's atom between the sites, with an empty site beside it, has sometimes just swung aside by about 1 Å, with its bonds whole. A small v is a vacancy.", "notes_with_values_in_HSE06_unless_they_name_another_method": ["Some of these results are doubtful; see the notes after them."], "band_gap_eV": {"HSE06": 5.29, "DD-r²SCAN": 5.59, "HISS": 6.02, "r²SCAN": 4.36}, "level_above_valence_band_eV": {"HSE06": 2.1, "DD-r²SCAN": 2.08, "HISS": 2.31, "r²SCAN": 1.55}, "distance_between_the_minima_u½Å": {"HSE06": 1.09, "DD-r²SCAN": 0.98, "HISS": 1.14, "r²SCAN": 0.89}, "longest_move_of_an_atom_Å": {"HSE06": 0.17, "DD-r²SCAN": 0.14, "HISS": 0.17, "r²SCAN": 0.13}, "states": [{"charge": 0, "net_spin_μB": 1, "structure_in_HSE06": "One B lies on a 4-fold site of C, with 4 C at 1.58 to 1.68 Å. One C lies 0.70 Å from a 4-fold site of C, with 3 C at 1.28 to 1.43 Å. Those two atoms are 2.73 Å apart. Of the host's other atoms, these have drawn apart: C–C from 1.54 to 2.32 Å.", "relaxation_energy_eV": {"HSE06": 0.23, "DD-r²SCAN": 0.22, "HISS": 0.23, "r²SCAN": 0.2}, "phonon_energy_meV": {"HSE06": 39, "DD-r²SCAN": 41, "HISS": 37, "r²SCAN": 44}, "Huang_Rhys_factor": {"HSE06": 5.9, "DD-r²SCAN": 5.2, "HISS": 6.3, "r²SCAN": 4.6}}, {"charge": -1, "net_spin_μB": 0, "structure_in_HSE06": "One B lies on a 4-fold site of C, with 4 C at 1.60 to 1.62 Å. One C lies 0.66 Å from a 4-fold site of C, with 3 C at 1.30 to 1.41 Å. Those two atoms are 2.58 Å apart. Of the host's other atoms, these have drawn apart: C–C from 1.54 to 2.23 Å and C–C from 1.54 to 2.19 Å.", "relaxation_energy_eV": {"HSE06": 0.59, "DD-r²SCAN": 0.5, "HISS": 0.69, "r²SCAN": 0.41}, "phonon_energy_meV": {"HSE06": 68, "DD-r²SCAN": 69, "HISS": 70, "r²SCAN": 68}, "Huang_Rhys_factor": {"HSE06": 8.7, "DD-r²SCAN": 7.3, "HISS": 9.8, "r²SCAN": 6.0}}], "electron_capture": {"reaction": "B_C–C_i(0) + e⁻ → B_C–C_i(-1)", "centre": "neutral", "energy_released_eV": {"HSE06": 3.2, "DD-r²SCAN": 3.51, "HISS": 3.71, "r²SCAN": 2.81}, "barrier_rests_on_an_extended_curve_in": "HSE06, DD-r²SCAN, HISS and r²SCAN", "barrier_on_the_curves_eV": {"DD-r²SCAN": "over 2.5", "r²SCAN": "1.9 to over 2.5, by where the extension begins"}, "emitted_light_eV": {"HSE06": 2.61, "DD-r²SCAN": 3.01, "HISS": 3.02, "r²SCAN": 2.41}, "its_width_at_0_K_eV": {"HSE06": 0.56, "DD-r²SCAN": 0.52, "HISS": 0.64, "r²SCAN": 0.45}, "absorbed_light_that_frees_the_carrier_eV": {"HSE06": 3.43, "DD-r²SCAN": 3.72, "HISS": 3.94, "r²SCAN": 3.01}, "doubts_on_the_cross_section": "In HSE06 the capture releases over three times its relaxation energy, where one vibration gives far too little, and other routes usually take over.", "direct_multiphonon_cross_section_at_300_K_cm²": {"HSE06": "under 1e-24", "DD-r²SCAN": "under 1e-24", "HISS": "under 1e-24"}, "in_HSE06": {"coupling_eV_per_u½Å": 0.061, "coupling_taken_at": "B_C–C_i(-1)", "Sommerfeld_factor_at_300_K": 1.0}}, "hole_capture": {"reaction": "B_C–C_i(-1) + h⁺ → B_C–C_i(0)", "centre": "attractive", "energy_released_eV": {"HSE06": 2.1, "DD-r²SCAN": 2.08, "HISS": 2.31, "r²SCAN": 1.55}, "barrier_on_the_curves_eV": {"HSE06": "not found, as the level stops moving", "DD-r²SCAN": "not found, as the level stops moving", "HISS": "not found, as the level stops moving", "r²SCAN": "not found, as the level stops moving"}, "emitted_light_eV": {"HSE06": 1.87, "DD-r²SCAN": 1.86, "HISS": 2.08, "r²SCAN": 1.34}, "its_width_at_0_K_eV": {"HSE06": 0.2, "DD-r²SCAN": 0.2, "HISS": 0.2, "r²SCAN": 0.2}, "absorbed_light_that_frees_the_carrier_eV": {"HSE06": 2.69, "DD-r²SCAN": 2.58, "HISS": 3.0, "r²SCAN": 1.95}, "no_cross_section": "The curves give none."}, "agreement_between_methods": {"the_level_lies": {"in the gap's lower half": "HSE06, DD-r²SCAN, HISS and r²SCAN"}, "the_electron's_capture_is": {"inverted": "HSE06, DD-r²SCAN, HISS and r²SCAN"}, "the_hole's_capture_is": {"inverted": "HSE06, DD-r²SCAN, HISS and r²SCAN"}, "range_of_λ_among_the_hybrids_as_percent_of_its_mean": 25}, "atoms_in_HSE06": {"orbital_that_takes_the_carrier": "By Löwdin's projections at x = 0.5 and one k-point, which can make like atoms differ, it has 61% on C2 (mostly p) and 8% on C4 (mostly p), and 2% on the half of the atoms that is furthest from the defect.", "bonds_and_near_distances_that_change_most_Å_from_0_to_-1": ["C4–B1 1.684 → 1.621", "C3–C1 1.363 → 1.400", "C11–C8 1.536 → 1.502", "C12–C9 1.536 → 1.502", "C10–C3 1.543 → 1.572", "C13–C11 1.526 → 1.505"], "columns": "atom | place at x = 0, in Å from the defect's middle | move to x = 1, in Å | moments at x = 0 and 1, in μB", "nearest_atoms": ["C1 | 0.93 0.37 0.93 | -0.08 -0.03 -0.08 | 0.47 -0.42", "B1 | -0.93 -0.37 -0.93 | 0.01 0.06 0.01 | 0.00 0.01", "C2 | 0.71 -0.88 0.71 | 0.10 -0.09 0.10 | 0.06 0.42", "C3 | 1.84 0.81 1.84 | -0.06 -0.01 -0.06 | 0.05 -0.01", "C4 | -0.04 0.76 -0.04 | -0.05 0.06 -0.05 | 0.04 0.01", "C5 | -0.03 -1.26 -1.87 | 0.01 0.02 0.02 | 0.00 0.00", "C6 | -1.87 -1.26 -0.03 | 0.02 0.02 0.01 | 0.00 0.00", "C7 | -1.84 0.59 -1.84 | -0.01 0.01 -0.01 | 0.00 0.00", "C8 | 1.72 -1.40 -0.16 | 0.04 -0.04 0.04 | 0.04 0.00", "C9 | -0.16 -1.40 1.72 | 0.04 -0.04 0.04 | 0.04 0.00", "C10 | 2.61 -0.28 2.61 | -0.03 -0.01 -0.03 | 0.00 0.01", "C11 | 2.62 -2.16 0.82 | 0.04 -0.03 -0.01 | 0.00 0.03", "C12 | 0.82 -2.16 2.62 | -0.01 -0.03 0.04 | 0.00 0.03", "C13 | 3.51 -3.02 -0.07 | 0.02 -0.02 0.00 | 0.00 0.01"]}, "curves_in_HSE06": {"columns": "x | Q in u½Å | the cell's energy in eV above its own minimum, of B_C–C_i(0) | of B_C–C_i(-1). Brackets mark a point that the curve leaves out, as one charge's electrons are changing their state there or before it, and a dash one that wasn't obtained.", "points": ["-2.25 | -2.46 | 2.651 | –", "-1.82 | -1.99 | 1.457 | –", "-1.38 | -1.51 | 0.694 | (2.478)", "-0.82 | -0.90 | 0.189 | 1.805", "0.00 | 0.00 | 0.000 | 0.587", "0.25 | 0.27 | 0.013 | 0.339", "0.50 | 0.55 | 0.052 | 0.155", "0.75 | 0.82 | 0.121 | 0.040", "1.00 | 1.09 | 0.229 | 0.000", "1.47 | 1.61 | 0.577 | 0.154", "1.92 | 2.11 | 1.153 | 0.617", "2.37 | 2.59 | 2.019 | 1.410", "2.84 | 3.10 | (3.262) | 2.602"]}, "host_crystal": {"primitive_cell_Å": ["0.0000 1.7799 -1.7799", "-1.7799 -1.7799 0.0000", "0.0000 1.7799 1.7799"], "supercell_matrix": [[-3, 0, 3], [-3, 0, -3], [-3, -6, -3]], "nearest_image_Å": 10.7, "means_over_directions_in_r²SCAN": {"optical_permittivity": 5.78, "static_permittivity": 5.78}, "masses_of_one_band_and_valley_in_HSE06": {"electron": {"density_of_states": 0.48, "harmonic_mean": 0.37}, "hole": {"density_of_states": 0.61, "harmonic_mean": 0.33}}}, "notes_on_the_results": {"notes_with_values_in_HSE06_unless_they_name_another_method": ["This B_C–C_i(0) lies 0.30 eV above the lowest that was found at that charge, and so is metastable. The level between the two charges' lowest states is at 2.40 eV from the valence band's edge.", "In the search for starts B_C–C_i(-1) had another spin within 0.1 eV, so its spin is undecided.", "B_C–C_i(-1) has opposed moments, and may be a broken-symmetry stand-in for its true spin state.", "In HSE06, DD-r²SCAN, HISS and r²SCAN the level stops moving along the line before it reaches the valence band. An excited state, which an extended curve may follow, or other motions could still take it there, so this doesn't show that holes are captured slowly.", "In r²SCAN the range of the electron's barrier includes an extension from a point at which two orbitals seem to mix, which tends to be too high."]}, "run_times": ["HSE06 relaxation and search for lower electronic states in our DFT code, 4 runs (217 atoms): 30 to 49 s each on one H100.", "HSE06 in our DFT code: both charges' relaxations, the points of both curves, and the searches for lower electronic states (217 atoms): 245 s on one H100.", "HSE06 relaxation of the perfect supercell, and band edges in the primitive cell, in our DFT code (216 atoms): 9 s on one H200.", "HSE06 electron–phonon couplings with the band edges in our DFT code (217 atoms): 113 s on one H100.", "DD-r²SCAN in our DFT code: both charges' relaxations, the points of both curves, and the searches for lower electronic states (217 atoms): 266 s on one H100.", "DD-r²SCAN relaxation of the perfect supercell, and band edges in the primitive cell, in our DFT code (216 atoms): 15 s on one H200.", "HISS in our DFT code: both charges' relaxations, the points of both curves, and the searches for lower electronic states (217 atoms): 343 s on one H100.", "HISS relaxation of the perfect supercell, and band edges in the primitive cell, in our DFT code (216 atoms): 27 s on one H200.", "r²SCAN in our DFT code: both charges' relaxations, the points of both curves, and the searches for lower electronic states (217 atoms): 1,345 s on 32 vCPUs (AMD EPYC 9755).", "r²SCAN relaxation of the perfect supercell, and band edges in the primitive cell, in our DFT code (216 atoms): 27 s on 32 vCPUs (Intel Xeon)."]}